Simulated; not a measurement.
{"formula": "Ag3Zn2Ga", "space_group": "Cmcm", "property": "plasma frequency and Fermi velocity", "method": {"name": "r²SCAN", "program": "The DFT code and BoltzTraP2 26.3.1", "known_error": "In our tests on 28 metals, its plasma frequencies missed the measured ones by 13% in the median and were mostly too high, most of all in the magnets Fe and FeSn, at 1.7 and 2.6 times the measured."}, "notes": ["BoltzTraP2 interpolated the bands from 9280 irreducible k-points. The sums over the Fermi surface are at 300 K, without spin–orbit coupling. The plasma frequency is Drude's, unscreened. All electrons are taken to have one mean free path λ, which isn't calculated. Correlations that make electrons heavier are left out."], "structure": {"cell": {"a": 5.66, "b": 13.851, "c": 5.027}, "sites": [["Ag", "4c", 0, 0.1369, 0.25], ["Ag", "8g", 0.2496, 0.3187, 0.25], ["Zn", "8e", 0.2591, 0, 0], ["Ga", "4c", 0, 0.6471, 0.25]], "relaxed_in": "r²SCAN", "starting_structure": "a calculated one from the Alexandria database"}, "values": {"plasma_frequency_eV": 6.04, "rms_fermi_velocity_1e5_m_per_s": 9.37, "resistivity_times_mean_free_path_1e-16_ohm_m2": 13.8, "lowest_plasma_frequency_eV": 5.81, "highest_plasma_frequency_eV": 6.22, "resistivity_times_mean_free_path_along_best_axis_1e-16_ohm_m2": 12.7, "resistivity_times_mean_free_path_along_worst_axis_1e-16_ohm_m2": 16.5}, "ground_state": {"method": "r²SCAN", "program": "dft", "energy_above_hull_meV_per_atom": 94, "magnetic_order": "none"}, "notes_on_the_results": {"notes": ["The plasma frequency is 6.22 eV along c, 6.08 along a and 5.81 along b, with a root mean square of 6.04. On their own k-mesh, these sums have 0.26 states per eV and atom at the Fermi level.", "The resistivity times λ is 12.7 × 10⁻¹⁶ Ω m² along a, 12.8 along c and 16.5 along b, with a harmonic mean of 13.8."]}, "run_times": {"this_property": ["r²SCAN single point with band energies, 24 runs (12 atoms, 216 k-points): from 19 s (bands at 80 k-points) to 79 s (bands at 320 k-points) on 16 vCPUs (Intel Xeon), summing to 16 min.", "BoltzTraP2, band interpolation and Boltzmann transport, 4 runs (12 atoms): from 7 s (5 bands, 80 irreducible k-points) to 14 s (7 bands, 1,223 irreducible k-points) on 4 vCPUs (AMD EPYC), summing to 43 s.", "BoltzTraP2, band interpolation and Boltzmann transport, 2 runs (12 atoms, 7 bands): 42 s (3,392 irreducible k-points) and 4.8 min (9,280 irreducible k-points) on 32 vCPUs (AMD EPYC).", "Together these used 7.3 vCPU-hours."]}}